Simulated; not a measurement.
{"formula": "Cu2(OH)3Cl", "space_group": "P2_1/m", "property": "surface energy and band edges", "of": {"face": "(0 0 1)", "termination": "Cl, with H at 0.25 Å beneath it as cut"}, "method": {"name": "r²SCAN+rVV10 on a slab, with HSE06 for the band edges that are marked so", "program": "dft", "known_error": "Magnets with a gap are untested, and on ten faces of other crystals ionisation energies were on average 0.8 eV too low in r²SCAN and 0.4 eV off in HSE06, and up to 1.7 and 1.1 too low."}, "notes": ["The slab was started in the crystal's magnetic order, and no other was tried at the face.", "Layers, chains or molecules can stay where the learned potential left them, with forces under the limit, so the outer atoms' moves are unsure.", "The moments are sizes, for each element's outermost atoms, however deep those lie. Each is within a sphere whose radius is about 0.4 of its atom's shortest bond, so a change in that bond at the face changes the value by that alone.", "The slab's atoms weren't shaken in DFT, so any distortion that orders the orbitals at the face may have been missed. In our tests with a U on six faces whose ions have a choice of orbitals, shaking lowered two surface energies, by 12 and 23%.", "The slab is bare and stoichiometric. A learned potential (PET-OMat) chose its cut and starting positions, from which r²SCAN+rVV10 relaxed it, with its middle held. A reconstruction may have been missed.", "The remaining notes are on the crystal's structure and ground state.", "A real form can lie above another if it is made at high pressure or temperature. DFT can also misrank two forms, as r²SCAN puts rutile above anatase, and hcp Co above bcc.", "Without a U, the gap in r²SCAN+rVV10 of a compound with moments on an open d shell can be several times too narrow.", "r²SCAN+rVV10 can choose the wrong magnetic order, or give one to a crystal that really has none."], "caution": "The crystal's structure or ground state is in some doubt; see the notes after the results.", "structure": {"cell": {"a": 5.606, "b": 6.053, "c": 5.674, "beta": 93.36}, "sites": [["Cu", "2a", 0, 0, 0], ["Cu", "2e", 0.5026, 0.25, 0.9866], ["O", "2e", 0.1241, 0.25, 0.1735], ["O", "4f", 0.3157, 0.5056, 0.8572], ["H", "2e", 0.0692, 0.25, 0.3329], ["H", "4f", 0.3001, 0.5314, 0.6868], ["Cl", "2e", 0.7897, 0.25, 0.6235]], "relaxed_in": "r²SCAN+rVV10", "starting_structure": "a measured one from the Crystallography Open Database", "slab": {"atoms": 108, "thickness_A": 17.0, "surface_cell": {"a": 6.05, "b": 11.21, "gamma": 90.0}}}, "values": {"surface_energy_J_per_m2": 0.37, "ionisation_energy_eV": 5.68, "electron_affinity_eV": 4.62, "ionisation_energy_hse06_eV": 6.86, "electron_affinity_hse06_eV": 3.32, "gap_at_face_eV": 1.05, "tensile_surface_stress_averaged_over_directions_N_per_m": 0.0, "outer_atoms_move_out_from_slab_middle_A": {"Cl": -0.11}, "moment_within_spheres_of_topmost_atoms_μB": {"Cu": 0.69}, "their_moment_within_spheres_in_the_crystal_μB": {"Cu": 0.68}}, "ground_state": {"method": "r²SCAN+rVV10", "program": "dft", "energy_above_hull_meV_per_atom": 6, "magnetic_order": "antiferromagnetic"}, "notes_on_the_results": {"notes": ["The cut breaks only long contacts and hydrogen bonds, 11.8 H–Cl (2.24 Å) and 5.9 H···Cl (2.34 Å) per nm², for the two new faces together.", "The remaining notes are on the crystal's structure and ground state.", "The crystal lies 6 meV per atom above another structure of this formula, one from the Materials Project in space group P2_1/c."]}, "run_times": {"this_property": ["The learned potential PET-OMat, first guess at the structure, which DFT may not use (36 atoms): 9 s on 4 vCPUs (Intel Xeon).", "The learned potential PET-OMat, screening and relaxations of candidate slabs, 5 runs: from 10 s (at most 96 atoms) to 13 min (at most 200 atoms, 9 faces) on 16 vCPUs, summing to 27 min.", "r²SCAN+rVV10 relaxation in a fixed cell, 6 runs (spin-polarised, cell with vacuum): from 44 s (72 atoms, 6 k-points, 5 steps) to 4.4 min (252 atoms, 3 k-points, 7 steps) on 16 vCPUs (AMD EPYC), summing to 14 min.", "r²SCAN+rVV10 single point, 11 runs (spin-polarised): from 12 s (36 atoms, 54 k-points) to 4.2 min (180 atoms, 9 k-points, cell with vacuum) on 16 vCPUs (AMD EPYC), summing to 16 min.", "r²SCAN+rVV10 single point with band energies, 4 runs (spin-polarised): from 9 s (36 atoms, 24 k-points, bands at 1 k-point) to 8.4 min (180 atoms, 9 k-points, bands at 17 k-points, cell with vacuum) on 16 vCPUs (AMD EPYC), summing to 19 min.", "HSE06 single point with band energies (36 atoms, 24 k-points, bands at 2 k-points, spin-polarised): 89 s on 16 vCPUs (AMD EPYC).", "HSE06 single point, 3 runs (spin-polarised, cell with vacuum): from 2.5 min (72 atoms, 4 k-points) to 10 min (180 atoms, 2 k-points) on 16 vCPUs (AMD EPYC), summing to 18 min.", "r²SCAN+rVV10 single point (36 atoms, 40 k-points, spin-polarised): 18 s on 16 vCPUs (AMD EPYC).", "Together these used 26 vCPU-hours.", "These runs were for 3 cuts of its faces together."]}}